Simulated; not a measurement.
{"formula": "Mg2Al2Se5", "space_group": "P-3m1", "property": "band gap", "method": {"name": "HSE06, without phonons or spin–orbit coupling, but for the values that name the coupling", "program": "dft", "known_error": "In our tests on 150 semiconductors to which it gave 1 to 4 eV, HSE06 missed the measured gap by 0.3 eV on average, and was up to about 1 eV too narrow in ionic ones."}, "notes": ["The change that spin–orbit coupling makes to the gap is from HSE06 made self-consistent with it.", "In our tests on 16 gaps under 4 eV, HSE06 with the coupling was 0.2 eV narrower than measured on average, and it can be 1 eV narrower in an ionic crystal."], "structure": {"cell": {"a": 3.873, "c": 16.034}, "sites": [["Mg", "2d", "1/3", "2/3", 0.099], ["Al", "2d", "1/3", "2/3", 0.67], ["Se", "1a", 0, 0, 0], ["Se", "2d", "1/3", "2/3", 0.3956], ["Se", "2d", "1/3", "2/3", 0.8126]], "relaxed_in": "r²SCAN+rVV10", "starting_structure": "a calculated one from the Materials Project"}, "values": {"band_gap_eV": 2.14, "gap_type": "direct", "valence_top_at": "Γ", "conduction_bottom_at": "Γ", "least_direct_gap_eV": 2.14, "band_gap_with_spin_orbit_eV": 2.0, "least_direct_gap_with_spin_orbit_eV": 2.0}, "ground_state": {"method": "r²SCAN+rVV10", "program": "dft", "energy_above_hull_meV_per_atom": 17, "band_gap_eV": 1.82, "magnetic_order": "none"}, "run_times": {"this_property": ["HSE06 single point with band energies (9 atoms, 72 k-points, bands at 1 k-point): 42 s on 16 vCPUs (Intel Xeon).", "r²SCAN+SOC single point with band energies (9 atoms, 36 k-points, with a search for the band edges): 54 s on 16 vCPUs (AMD EPYC).", "HSE06+SOC single point (9 atoms, 72 k-points): 3.5 min on 16 vCPUs (AMD EPYC).", "r²SCAN single point, 2 runs (9 atoms): 3 s (72 k-points) and 6 s (225 k-points) on 4 vCPUs (AMD EPYC).", "r²SCAN single point with band energies, 2 runs (9 atoms, 72 k-points): 3 s (bands at 3 k-points) and 7 s (bands at 55 k-points) on 4 vCPUs (AMD EPYC).", "Together these used 83 vCPU-minutes."]}}